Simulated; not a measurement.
{"formula": "CuFeO(PO4)", "space_group": "Pnma", "property": "refractive index and optical absorption", "method": {"name": "r²SCAN+U by independent particles, moved to HSE06's gap, without excitons, local fields, phonons or spin–orbit coupling", "program": "dft", "known_error": "We have no test on magnets, and in our tests on 54 other crystals with direct gaps over 1.2 eV, it missed the refractive index measured below the gap by 3% on average."}, "notes": ["The onsets share the error of HSE06's gap. In our tests on 44 magnetic insulators of 3d metals, HSE06 missed the measured gap, mostly an edge of absorption, by 0.7 eV on average, and was usually too wide.", "The remaining notes are on the crystal's structure and ground state.", "r²SCAN+U can choose the wrong magnetic order, or give one to a crystal that really has none."], "caution": "Some of these results are doubtful; see the notes after them.", "structure": {"cell": {"a": 7.582, "b": 6.408, "c": 7.146}, "sites": [["Cu", "4a", 0, 0, 0], ["Fe", "4c", 0.1754, 0.25, 0.2871], ["P", "4c", 0.3919, 0.25, 0.869], ["O", "4c", 0.0684, 0.25, 0.5312], ["O", "4c", 0.236, 0.25, 0.0039], ["O", "4c", 0.415, 0.25, 0.3695], ["O", "8d", 0.1236, 0.5564, 0.2399]], "relaxed_in": "r²SCAN+U (U = 2.5 eV on Fe)", "starting_structure": "a measured one from the Crystallography Open Database"}, "values": {"refractive_index_at_long_wavelengths": 1.91, "electronic_permittivity": 3.63, "refractive_index_at_589_nm": 1.96, "refractive_index_at_589_nm_by_polarisation": {"along a": 1.98, "along b": 1.94, "along c": 1.95}, "birefringence_at_long_wavelengths": 0.039, "birefringence_at_589_nm": 0.044, "abbe_number": 23, "onset_of_direct_absorption_at_1_per_μm_eV": 3.77, "onset_above_band_gap_eV": 0.35, "onset_of_direct_absorption_at_10_per_μm_eV": 4.41, "direct_absorption_at_589_nm_per_μm": 0, "efficiency_of_an_ideal_solar_cell_0.5_μm_thick_by_direct_absorption_percent": 0.5}, "ground_state": {"method": "r²SCAN+U", "program": "dft", "energy_above_hull_meV_per_atom": 0, "magnetic_order": "antiferromagnetic"}, "notes_on_the_results": {"notes": ["Every transition is moved up by 2.17 eV, which makes the least direct gap 3.55 eV, as in HSE06. The band gap in HSE06 is 3.43 eV, and without phonons nothing is absorbed between the two.", "The transition across r²SCAN+U's least direct gap is forbidden or nearly so: its Kane energy 2|p|²/m is under 0.01 eV. No transition at that point up to 3.0 eV higher has a mean Kane energy of 1 eV.", "Some polarisation reaches 1 per μm at 3.63 eV, and at 3.79 eV all of them do, a spread of 0.16 eV. By axis, it is first reached at 3.74 eV along a, 3.63 eV along b and 3.77 eV along c. In between, the strongest absorption falls back to 0.73 per μm, at 3.71 eV.", "Up to 11 eV, the mean ε₂, smoothed, has peaks of 3.0 at 4.9 eV, 3.2 at 6.4 eV and 1.5 at 9.0 eV.", "The shift exceeds the gap that it corrects, so the strength of the absorption near the edge is uncertain. Where that absorption is strong, the index is uncertain too, even at long wavelengths. In a magnet one shift for all transitions is crude, and those within an ion's own shell, which colour many such crystals, are missing. Its magnetic order, with its orbitals, has less symmetry than the given structure, and so adds to any difference between polarisations. Domains, or warmth, would average that part out.", "The order of its spins splits polarisations that the given structure makes alike, so the spread of the onsets is unsure, and the birefringence may owe something to that order.", "The remaining notes are on the crystal's structure and ground state.", "In its magnetic order, a distortion shifts atoms by up to 0.02 Å, which is averaged out in the structure that is given.", "The crystal has moments on Cu, which has no U, and in our tests on such compounds the gap in r²SCAN+U was typically a third of HSE06's."]}, "run_times": {"this_property": ["HSE06 single point with band energies (64 atoms, 8 k-points, bands at 1 k-point, spin-polarised): 2.4 min on 32 vCPUs (AMD EPYC).", "r²SCAN+U single point with independent-particle optics, 2 runs (64 atoms, 60 k-points, spin-polarised): 7.0 min (1 k-point for the optics, 118 empty bands) and 2.1 h (202 empty bands) on 16 vCPUs (AMD EPYC).", "Together these used 36 vCPU-hours."]}}